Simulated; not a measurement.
{"property": "binding of a point defect to a dislocation", "host": "SiC", "host_structure": "zinc-blende", "dislocation": "Lomer edge dislocation", "burgers_vector": "1/2⟨110⟩, 3.08 Å long", "line": "⟨110⟩", "glide_plane": "{001}", "core": "C core", "form": "5/7 ring (rings as seen along the line)", "defect": "interstitial B", "series": ["Interstitials at the Lomer edge dislocation (C core) in 3C-SiC, by defect", "Interstitial B at the dislocations of 3C-SiC, by dislocation"], "definition": "The defect's energy in the perfect crystal less that at its best place found at the core, each over the same cell without it, so that a positive value means attraction. The defect is defined by the atoms added and removed, and may take any shape. The main value has the Fermi level at the middle of each method's own gap, and on each side the charge that HSE06 makes stable there, among those found. The cores' own bands keep their filling.", "cell": "A periodic cell of 560 atoms, 12.3 Å long along the line, has two straight dislocations of opposite sign. Each lies 15 Å from the nearest other, and the cell was strained to cancel its mean stress, except along the line. The two cores are chemically unlike. One dislocation takes the defect.", "method": "Plane-wave PAW DFT in our DFT code, at 0 K, with no vibrations or spin–orbit coupling. Every run has a cutoff of 330 eV (the middle of its fade, and below the program's default for many elements) and Gaussian smearing of 0.01 eV. r²SCAN relaxed the structures, at its own lattice. The values in HSE06 and a dielectric-dependent r²SCAN hybrid (15.3% exact exchange, which is 1/ε∞ in r²SCAN) are single points on those. Each supercell's energy follows our DFT code's search for lower electronic states, magnetic ones included. The reference is a perfect supercell of 576 atoms with the same length along the line. Forces are under 0.02 eV/Å, at the k-point (¼, ¼, ¼). Charged cells have Kumagai and Oba's correction, with r²SCAN's static permittivity (a mean of 9.8), and the two cells are aligned by the potential at the atoms farthest from the cores. A charge counts only where our own test finds its carriers bound to the defect, and not spread through the cell or along a core. A carrier that only a hybrid's own relaxation would trap is missed.", "search": "At the core the learned potential PET-MAD made 94 relaxations, from unlike hollows and other places and from random leaps. At each charge of the main search another learned potential relaxed 74 starts. In 48 more in all, the interstitial had changed places with a near atom. DFT relaxed 7 structures: the lowest of those, and at other charges its own lowest and some with a bond opened. The perfect crystal was searched likewise, with 14 in DFT.", "known_errors": "This kind of calculation missed its small check against measurements. In Si, r²SCAN binds neutral O 44% and neutral B 90% more strongly than measured, and neutral Au 53% more weakly, though measurements average over sites. A weaker check of sites, mostly against images of nitride alloys, passed with 9 of 10: in eight cases in GaN, AlN and diamond (four from one experiment) r²SCAN puts the solute on the observed side of the core, as its size alone would, and in GaN it picks the dislocation that gathers more Al, but not the one that gathers more Mg. Binding energies in other hosts, and the charge levels, are unchecked. In 15 repeats, a cell with 1.8 times the atoms changed r²SCAN's binding by 0.025 eV (3%) on average, and by up to 0.08 eV (20%) for a charged dopant in GaAs. In 5, a longer line changed it by 0.016 eV (1%) on average. In 29 random cases, two searches from different seeds, one twice as wide and neither with exchanges of atoms, gave main values within 0.05 eV in 25. For a vacancy and an interstitial in SiC they differed by 0.6 and 0.7 eV (19 and 66%). In 6 cases the energy at some charge differed by over 0.1 eV, so the other charges and the levels are less sure. On 67 bindings in 14 semiconductors, r²SCAN in VASP differed by 0.024 eV (2%) on average, and at most by 0.18 eV (43%), for Cu in InP. That leaves out five in which VASP ended in another spin state, and those in which it gave no value. In 58 tests of r²SCAN, PBEsol and RPBE on small cells, these settings gave forces within 0.5% of those at 600 eV with the default cores.", "doubts": ["Some of these results are doubtful; see the notes after them."], "charge": {"at_the_core": 1, "in_the_perfect_crystal": 3}, "binding_energy_eV": {"r²SCAN": 3.46, "HSE06": 3.01, "dielectric-dependent r²SCAN hybrid": 3.42}, "by_charge": {"+3": {"r²SCAN at the core": "4 C at 1.61–1.75 Å, 0.0 μB, and metastable, as freeing carriers to a band gains 0.96 eV", "r²SCAN in the perfect crystal": "4 C at 1.74–1.75 Å, 0.0 μB"}, "+2": {"r²SCAN at the core": "not calculated", "r²SCAN in the perfect crystal": "3 C + 3 Si at 1.65–2.05 Å, 1.0 μB"}, "+1": {"r²SCAN at the core": "2 C at 1.38 Å, 0.0 μB", "r²SCAN in the perfect crystal": "3 C + 3 Si at 1.69–1.98 Å, 0.0 μB", "binding_eV": {"r²SCAN": 3.83, "HSE06": 3.75}}, "0": {"r²SCAN at the core": "leaves electrons in a band", "r²SCAN in the perfect crystal": "1 C + 1 Si at 1.37–1.78 Å, 1.0 μB, and metastable, as freeing carriers to a band gains 0.29 eV"}, "−1": {"r²SCAN at the core": "leaves electrons in a band", "r²SCAN in the perfect crystal": "1 C + 1 Si at 1.38–1.78 Å, 0.0 μB, and metastable, as freeing carriers to a band gains 0.56 eV"}, "−3": {"r²SCAN at the core": "not calculated", "r²SCAN in the perfect crystal": "leaves electrons in a band"}}, "charge_levels": {"about": "Transitions between the charges that count, in eV above the perfect crystal's valence edge, so with no shallow, hydrogen-like ones. HSE06 has only the charges that r²SCAN makes stable in or near its gap, at the core or in the crystal. The core's are given only within the window in which the clean core stays neutral, as judged by the clean array's bands and by opening a bond to trap two carriers.", "r²SCAN": {"crystal's_gap": 1.72, "in_the_perfect_crystal": {"+3/+2": 0.91, "+2/+1": 1.19}, "window": [0.34, 1.66], "at_the_core": "none found", "binding_eV_with_the_Fermi_level_at_the_window's_ends": [2.42, 3.83]}, "HSE06": {"crystal's_gap": 2.23, "in_the_perfect_crystal": {"+3/+2": 1.39, "+2/+1": 1.58}, "window": [0.34, 2.18], "at_the_core": "none found", "binding_eV_with_the_Fermi_level_at_the_window's_ends": [1.46, 3.75]}}, "by_place": {"about": "r²SCAN's binding at each unlike place that it relaxed, with the charge +1 there and in the perfect crystal. ", "columns": ["x from the core's middle (Å)", "y", "the clean site's volume (% over the crystal's)", "nearest atoms", "binding (eV)"], "rows": [[0.0, 0.2, -0.8, "2 C at 1.38 Å", 3.83], [-1.0, -2.3, 11.1, "1 C + 1 Si at 1.37–1.87 Å", 3.03], [-3.2, -0.5, 2.1, "1 C + 1 Si at 1.37–1.88 Å"]]}, "structures_in_r²SCAN": {"about": "Of the main states. Atoms are given in Å from the guest, with z along the line, and at the core y normal to {001}. The crystal's nearest neighbours are 1.89 Å apart. An interstitial's clean site is the six nearest atoms of the clean cell. A Löwdin charge depends on its basis, and suits only a comparison of the two places.", "clean_core": {"period_ang": 3.08, "in_6.16_ang_of_line": {"rings_of_3_4_5_or_7_atoms": {"5": 4, "7": 4}, "atoms_without_their_four_usual_neighbours": {"C bonded to 1 C and 3 Si": 4}}, "shortest_and_longest_bonds_ang": {"Si–C": [1.79, 2.07], "C–C": [1.64, 1.64]}, "least_and_greatest_bond_angle_deg": [92, 129]}, "at_the_core": {"ang_from_the_core's_middle": 0.2, "side": "level with its middle", "clean_site's_Voronoi_volume_percent_over_the_crystal's": -0.8, "electron's_potential_energy_at_the_clean_site_over_the_far_atoms'_eV": -0.2, "nearest_atoms": "2 C at 1.38 Å", "host_atoms_that_moved_over_0.3_bonds": 0, "Lowdin_charge_e": 0.34, "moment_added_to_the_cell_muB": 0.0, "charge_correction_eV": 0.1, "atoms": ["B 0.00 0.00 0.00", "C 1.35 0.29 0.00", "C -1.35 0.29 0.00", "Si -1.36 1.31 1.61", "Si 1.36 1.31 1.61", "Si 1.36 1.31 -1.61", "Si -1.36 1.31 -1.61", "Si -2.32 -1.23 0.00", "Si 2.32 -1.23 0.00", "C 0.00 2.46 1.52", "C 0.00 2.46 -1.52", "C -0.82 0.24 3.07", "C 0.82 0.24 3.07", "C -0.82 0.24 -3.07", "C 0.82 0.24 -3.07", "C -1.85 -2.28 1.53", "C -1.85 -2.28 -1.53", "C 1.85 -2.28 1.53", "C 1.85 -2.28 -1.53"]}, "in_the_perfect_crystal": {"nearest_atoms": "4 C at 1.74–1.75 Å", "host_atoms_that_moved_over_0.3_bonds": 0, "Lowdin_charge_e": 0.2, "moment_added_to_the_cell_muB": 0.0, "charge_correction_eV": 0.86, "atoms": ["B 0.00 0.00 0.00", "C 1.64 0.58 0.00", "C 0.00 -1.74 0.00", "C -0.83 0.58 1.42", "C -0.83 0.58 -1.43", "Si 1.88 -1.33 0.00", "Si 0.94 1.33 1.63", "Si -0.95 -1.33 1.63", "Si 0.94 1.33 -1.63", "Si -0.95 -1.33 -1.63", "Si -1.89 1.33 0.00"]}}, "notes_on_the_results": {"doubts": ["So whatever happens over about 5 Å from a core may owe more to the cell than to a lone dislocation."]}, "run_times": ["r²SCAN relaxation of the host alone in the dipole's cell, with a search for lower electronic states, in our DFT code (560 atoms): 261 s on 16 vCPUs (AMD EPYC).", "a search of a defect's sites and shapes, with the learned potential PET-MAD, 2 runs (560 to 576 atoms): 465 to 514 s each on 16 vCPUs (AMD EPYC, Intel Xeon).", "r²SCAN relaxation of the defect in the dipole's cell, with a search for lower electronic states, in our DFT code, 7 runs (561 atoms): 18 to 29 s each on one H100.", "relaxations with a learned potential, and not DFT, 15 runs (561 to 577 atoms): 9 to 31 s each on one shared H100.", "HSE06 single point of the defect in the dipole's cell, with a search for lower electronic states, in our DFT code (561 atoms): 29 s on one H100.", "HSE06 single point of the host alone in the dipole's cell, with a search for lower electronic states, in our DFT code (560 atoms): 32 s on one H100.", "r²SCAN relaxation of carriers that the clean core traps, in the dipole's cell, with a search for lower electronic states, in our DFT code, 2 runs (560 atoms): 290 to 336 s each on 16 vCPUs (AMD EPYC).", "dielectric-dependent r²SCAN hybrid single point of the defect in the dipole's cell, with a search for lower electronic states, in our DFT code (561 atoms): 38 s on one H100.", "dielectric-dependent r²SCAN hybrid single point of the host alone in the dipole's cell, with a search for lower electronic states, in our DFT code (560 atoms): 39 s on one H200.", "r²SCAN relaxation of the host alone in the perfect supercell, with a search for lower electronic states, in our DFT code (576 atoms): 245 s on 16 vCPUs (AMD EPYC).", "r²SCAN relaxation of the defect in the perfect supercell, with a search for lower electronic states, in our DFT code, 14 runs (577 atoms): 18 to 35 s each on one H100.", "HSE06 single point of the defect in the perfect supercell, with a search for lower electronic states, in our DFT code, 4 runs (577 atoms): 29 to 54 s each on one H100.", "HSE06 single point of the host alone in the perfect supercell, with a search for lower electronic states, in our DFT code (576 atoms): 29 s on one H200.", "dielectric-dependent r²SCAN hybrid single point of the defect in the perfect supercell, with a search for lower electronic states, in our DFT code (577 atoms): 39 s on one H100.", "dielectric-dependent r²SCAN hybrid single point of the host alone in the perfect supercell, with a search for lower electronic states, in our DFT code (576 atoms): 36 s on one H200."]}